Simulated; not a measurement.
{"formula": "BiVO4", "space_group": "I4_1/a", "property": "relaxed structure and ground state", "method": {"name": "optB86b-vdW", "program": "VASP 6.6.1", "in_general": "The crystal is relaxed with density functional theory in VASP, a plane-wave PAW code, using optB86b-vdW, a nonlocal van der Waals functional, with spin. DFT starts from a learned potential's guess (PET-MAD or PET-OMat) where that lies near the starting structure, and from the starting structure too where the guess goes far. A few collinear magnetic orders are tried wherever a moment survives, and the relaxation keeps the starting symmetry unless such an order lowers it. All this is at 0 K, for perfectly ordered crystals, without zero-point energy, spin–orbit coupling or a Hubbard U. VASP gives the energies, forces and stresses, and our own optimiser moves the atoms and the cell, with the stress corrected for the finite cutoff.", "caveats": ["Spin–orbit coupling, which is left out, may narrow this gap. In our tests on 266 insulators with bismuth, pooled over methods from PBE and r²SCAN to hybrids and G₀W₀, it took 0.45 eV off the gap in the median, and up to 1.7."]}, "values": {"volume_Å3_per_atom": 12.81, "density_g_per_cm3": 7.0, "formation_energy_eV_per_atom": -2.12, "band_gap_eV": 2.14, "least_direct_gap_eV": 2.2, "magnetic_order": "none"}, "structure": {"origin_choice": 2, "cell": {"a": 5.134, "c": 11.661}, "sites": [["Bi", "4a", 0, 0.25, 0.125], ["V", "4b", 0, 0.25, 0.625], ["O", "16f", 0.1395, -0.0007, 0.296]], "relaxed_in": "optB86b-vdW", "starting_structure": "a calculated one from the Materials Project", "before_relaxation": {"space_group": "I4_1/a", "origin_choice": 2, "cell": {"a": 5.122, "c": 11.592}, "sites": [["Bi", "4a", 0, 0.25, 0.125], ["V", "4b", 0, 0.25, 0.625], ["O", "16f", 0.141, 0, 0.2959]]}}, "measured": ["Measured at 295 K, in space group C2/c: a = 7.247 Å, b = 11.697 Å, c = 5.090 Å and β = 134.22° (Sleight et al., Materials Research Bulletin, 1979; COD 9013437). The relaxed volume is 0.6% smaller. The relaxed crystal is more symmetric than the measured one: its cell's shape differs by strains of up to 1.1%, and its atoms are displaced by up to 0.10 Å."], "notes_on_the_results": {"notes": ["Relaxed BiVO₄: space group I4_1/a, 12 atoms in the primitive cell, 12.81 Å³ per atom, 7.00 g/cm³", "Neighbours: Bi has 8 O (4 at 2.44 and 4 at 2.48 Å) [BiO₈ triangular dodecahedron]. V has 4 O at 1.73 Å [VO₄ tetrahedron, angles 106 to 116°]. O has 1 V at 1.73 Å and 2 Bi at 2.44 and 2.48 Å. The shortest Bi–V distance is 3.63 Å, Bi–Bi 3.88 Å and V–V 3.88 Å.", "Formation energy: −2.120 eV per atom, from rhombohedral Bi (space group R-3m), bcc V (space group Im-3m) and O₂ molecules.", "Magnetism: no moments survive from a start with parallel spins.", "Band gap (optB86b-vdW): 2.14 eV, indirect, from a point near k = (0.3, 0.37, 0) to a point near k = (0.09, 0.5, 0). The least direct gap is 2.20 eV, at a point near k = (0.11, 0.46, 0). Spin–orbit coupling, which is left out, may narrow this gap. In our tests on 266 insulators with bismuth, pooled over methods from PBE and r²SCAN to hybrids and G₀W₀, it took 0.45 eV off the gap in the median, and up to 1.7. Here k is in the reciprocal axes of the conventional cell."]}, "run_times": {"this_calculation": ["The learned potential PET-OMat, first guess at the structure, which DFT may not use (12 atoms): 10 s on 4 vCPUs (AMD EPYC).", "VASP, optB86b-vdW single point, 2 runs (12 atoms): 61 s (32 k-points, spin-polarised, light settings) and 71 s (128 k-points) on 16 vCPUs (Intel Xeon).", "The learned potential PET-OMat, finite-difference Hessian to precondition DFT's relaxation (12 atoms): 10 s on 4 vCPUs (AMD EPYC).", "VASP, optB86b-vdW relaxation (12 atoms, 32 k-points, 4 steps): 1.7 min on 16 vCPUs (Intel Xeon).", "VASP, optB86b-vdW single point with band energies (12 atoms, 75 k-points, bands at 132 k-points): 4.0 min on 16 vCPUs (AMD EPYC).", "Together these used 2.1 vCPU-hours."]}}